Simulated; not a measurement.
{"formula": "NaAg2Br3", "space_group": "I4/mmm", "property": "effective masses", "method": {"name": "r²SCAN+rVV10 without spin–orbit coupling or phonons, as the bare bands' conductivity masses, averaged over each edge's carriers at 300 K", "program": "The DFT code and BoltzTraP2 26.3.1", "known_error": "In our tests against HSE06 with spin–orbit coupling, r²SCAN's mean masses were 8% off for the electrons of 12 semiconductors and 13% off for the holes of nine, which were mostly too light."}, "notes": ["A carrier's mass is the harmonic mean over directions.", "The distance to the next band is the least at one k-point, among the states within 0.1 eV of the edge.", "Values are capped at 50 mₑ. A heavier mass is only rough, and the interpolation's noise can make it far too light.", "Coordinates of k are in the reciprocal axes of the conventional cell.", "The remaining notes are on the crystal's structure and ground state.", "r²SCAN+rVV10 puts Cu's and Ag's filled d levels too high, so such a compound's gap is typically 1 to 2 eV too narrow, and can close."], "values": {"electron_mass_mₑ": 0.26, "electron_masses_by_direction_mₑ": {"in the ab plane": 0.25, "along c": 0.27}, "electron_density_of_states_mass_mₑ": 0.25, "effective_density_of_conduction_states_at_300_K_per_cm3": 3.2e+18, "conduction_bottom_at": "Γ", "distance_to_the_next_conduction_band_eV": 1.55, "hole_mass_mₑ": 0.65, "hole_masses_by_direction_mₑ": {"in the ab plane": 0.43, "along c": "over 50"}, "hole_density_of_states_mass_mₑ": 4.2, "effective_density_of_valence_states_at_300_K_per_cm3": 2.1e+20, "valence_top_at": "near k = (0.48, 0, 0.19)", "distance_to_the_next_valence_band_eV": 0.0}, "structure": {"cell": {"a": 4.085, "c": 17.342}, "sites": [["Na", "2a", 0, 0, 0], ["Ag", "4e", 0, 0, 0.3341], ["Br", "2b", 0, 0, 0.5], ["Br", "4e", 0, 0, 0.169]], "relaxed_in": "r²SCAN+rVV10", "starting_structure": "a calculated one from the Alexandria database"}, "ground_state": {"method": "r²SCAN+rVV10", "program": "dft", "energy_above_hull_meV_per_atom": 7, "magnetic_order": "none"}, "notes_on_the_results": {"notes": ["The valence band comes within 0.02 eV of its top at a point near k = (0.52, 0, 0) too.", "Holes, whose edge lies at a point near k = (0.48, 0, 0.19): 0.43 mₑ in the ab plane and over 210 along c, with a harmonic mean of 0.65. Their band comes within 0.02 eV of that edge at a point near k = (0.52, 0, 0). Their density-of-states mass, with all bands and valleys, is 4.17 mₑ. At the edge's own wavevector, the next band lies 0.02 eV lower. Among the states within 0.1 eV of the edge, that vertical distance falls to zero.", "The remaining notes are on the crystal's structure and ground state.", "The crystal's relaxation began in space group Imm2 with 6 atoms in the primitive cell, and ended within 0.03 Å of the higher symmetry of space group I4/mmm."]}, "run_times": {"this_property": ["r²SCAN+rVV10 single point with band energies, 2 runs (6 atoms, 64 k-points): 8 s (bands at 1 k-point) and 15 s (bands at 73 k-points) on 4 vCPUs (Intel Xeon).", "r²SCAN+rVV10 single point with band energies, 5 runs (6 atoms, 64 k-points): from 6 s (bands at 253 k-points) to 21 s (bands at 320 k-points) on 16 vCPUs, summing to 52 s.", "BoltzTraP2, band interpolation and Boltzmann transport (6 atoms, 4 bands, 769 irreducible k-points): 29 s on 4 vCPUs (AMD EPYC).", "Together these used 17 vCPU-minutes."]}}